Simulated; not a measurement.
{"formula": "Tb6Er2YSc3", "space_group": "C2/m", "property": "magnetic ground state among collinear orders", "method": {"name": "r²SCAN", "program": "our DFT code", "known_error": "On metals with no moment on V to Ni or in an f shell in our tests, it told rightly whether a magnet has a net moment or is an antiferromagnet in 4 of 7, gave moments to 7 of 18 that have no magnetic order, and made weak magnets' moments several times too large. Its competing phases and elements may have used any of our builds. Put on one zero, their energies agreed within 0.13 meV per atom in nine of ten, but about one magnetic run in fifty ended in another state."}, "notes": ["The moments are spins alone, and a site's is that within a sphere whose radius is about 0.4 of its atom's shortest bond.", "A label such as Sc1 counts that element's sites, in the structure's order.", "The polarisation is averaged over about 0.1 eV.", "Tb and Er are calculated as trivalent, with their 4f electrons held in the core, so those moments and levels are left out. Their PAW files are pslibrary's, regenerated with an added f projector that was set by agreement with VASP."], "caution": "Some of these results are doubtful; see the notes after them.", "values": {"magnetic_order_without_4f_moments": "ferrimagnetic", "kind_of_order_is_decided_in_this_method": false, "net_moment_without_4f_moments_μB_per_formula_unit": 0.86, "magnetisation_without_4f_moments_T": 0.028, "site_moments_without_4f_moments_μB": {"Er": -0.29, "Y": -0.34, "Sc1": 0.54, "Sc2": 0.54}, "spin_polarisation_at_fermi_level_percent_without_4f_moments": 11, "list_of_orders": [{"order": "the ground state's order (spins opposed in none of the Sc2–Sc2 pairs at 3.50 Å and all of the Er–Sc1 pairs at 5.99 Å)", "energy_meV_per_magnetic_atom": -6.7}, {"order": "spins opposed in 2/3 of the Sc2–Sc2 pairs at 3.50 Å (0.2 μB on Er, no moment on Y and 0.3 μB on only 2/3 of the Sc)", "energy_meV_per_magnetic_atom": -2.8}, {"order": "no moments", "energy_meV_per_magnetic_atom": 0}]}, "structure": {"cell": {"a": 6.079, "b": 10.52, "c": 11.572, "beta": 100.04}, "sites": [["Tb", "4i", 0.2485, 0, 0.7412], ["Tb", "8j", 0.2466, 0.3327, 0.7413], ["Er", "4g", 0, 0.3333, 0], ["Y", "2a", 0, 0, 0], ["Sc", "2d", 0, 0.5, 0.5], ["Sc", "4h", 0, 0.1667, 0.5]], "relaxed_in": "r²SCAN", "starting_structure": "a calculated one from the Alexandria database"}, "ground_state": {"method": "r²SCAN", "program": "our DFT code", "energy_above_hull_meV_per_atom": 77}, "notes_on_the_results": {"notes": ["By their coarse meshes of k-points, the list's energies can be several meV off.", "The magnetic order is undecided, since the lowest states are too close to rank with confidence. One of them has opposed spins and no net moment, and the values are for another. Spins are parallel out to 3.51 Å, and opposed in all of the Er–Sc1 pairs at 6.05 Å and in all of the Sc2–Y pairs at 6.05 Å. DFT often gives a metal weak moments, outside its 4f shells, that the real one lacks, so this one's may not be real.", "This is the lowest state found from 15 collinear starts. The list's distances and energies, per Er or Y or Sc atom, are from rougher runs with fewer k-points, on the structure relaxed from parallel spins. With the two compared states relaxed and with the full k-points, this state lies 7.6 meV per Er or Y or Sc atom below the state without moments."]}}